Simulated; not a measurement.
{"formula": "Zr6In2N", "space_group": "Fm-3m", "property": "surface energy and work function", "of": {"face": "(1 1 0)", "termination": "half a plane of Zr, with Zr2In2N at 1.61 Å beneath it as cut"}, "method": {"name": "r²SCAN on a slab", "program": "dft", "known_error": "In our r²SCAN tests on four faces of Fe and Ni, work functions were 0.25 to 1.0 eV too low, and Fe's mean surface energy matched measurement; other magnets' are untested."}, "notes": ["The slab was started in the crystal's magnetic order, and no other was tried at the face.", "The surface stress is rough: in our test on one face of a metal, it went from 0.8 to 1.9 N/m with the mesh and the thickness.", "The cut leaves half of one plane on each side, and a face that ends in a whole plane can have very different values.", "The cut breaks 20.9 Zr–In (3.18 Å) and 20.9 Zr–Zr (3.15 Å) bonds per nm², for the two new faces together.", "The slab is bare and stoichiometric. A learned potential (PET-OMat) chose its cut and starting positions, from which r²SCAN relaxed it. A reconstruction may have been missed, and no other thickness was tried."], "caution": "Some of these results are doubtful; see the notes after them.", "structure": {"cell": {"a": 9.006}, "sites": [["Zr", "24e", 0.2526, 0, 0], ["In", "8c", 0.25, 0.25, 0.25], ["N", "4a", 0, 0, 0]], "relaxed_in": "r²SCAN", "starting_structure": "a calculated one from the Alexandria database", "slab": {"atoms": 36, "thickness_A": 12.7, "surface_cell": {"a": 6.37, "b": 9.01, "gamma": 90.0}}}, "values": {"surface_energy_J_per_m2": 1.83, "work_function_eV": 3.52, "tensile_surface_stress_averaged_over_directions_N_per_m": 1.4, "outer_atoms_move_out_from_slab_middle_A": {"Zr": -0.23}}, "ground_state": {"method": "r²SCAN", "program": "dft", "energy_above_hull_meV_per_atom": 79, "magnetic_order": "ferromagnetic", "kind_of_order_is_decided_in_this_method": false}, "notes_on_the_results": {"notes": ["The final run, on a finer mesh than the relaxation's, leaves forces of up to 0.16 eV/Å, so the moves are rough.", "Another cut of this face gives 1.81 J/m², as the mean of its two sides.", "The remaining notes are on the crystal's structure and ground state.", "The magnetic order is undecided, since the lowest states are too close to rank with confidence. DFT often gives a metal weak moments that the real one lacks, so this one's may not be real."]}, "run_times": {"this_property": ["The learned potential PET-OMat, first guess at the structure, which DFT may not use (9 atoms): 8 s on 4 vCPUs (Intel Xeon).", "The learned potential PET-OMat, screening and relaxations of candidate slabs, 3 runs (at most 96 atoms): from 32 s (1 face) to 55 s (7 faces) on 16 vCPUs, summing to 2.1 min.", "r²SCAN relaxation in a fixed cell, 3 runs (spin-polarised, cell with vacuum): from 50 s (18 atoms, 36 k-points, 6 steps) to 5.1 min (36 atoms, 24 k-points, 9 steps) on 16 vCPUs, summing to 8.8 min.", "r²SCAN relaxation in a fixed cell, 2 runs (27 atoms, 36 k-points, spin-polarised, cell with vacuum, 5 steps): 5.3 to 7.0 min each on 4 vCPUs (Intel Xeon 6975P-C).", "r²SCAN single point, 5 runs (spin-polarised): from 19 s (18 atoms, 81 k-points, cell with vacuum) to 4.5 min (9 atoms, 1,134 k-points) on 16 vCPUs, summing to 12 min.", "r²SCAN single point, 6 runs: from 70 s (9 atoms, 1,215 k-points) to 5.4 min (9 atoms, 1,215 k-points, spin-polarised) on 4 vCPUs, summing to 14 min.", "Together these used 7.7 vCPU-hours.", "These runs were for 4 cuts of its faces together."]}}